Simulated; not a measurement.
{"formula": "RbNiRhBr6", "space_group": "P312", "property": "magnetic ground state among collinear orders", "method": {"name": "r²SCAN+U+rVV10 (U = 2.4 eV on Ni)", "program": "dft", "known_error": "On oxides and halides with a U in our tests, it told rightly whether a magnet has a net moment or is an antiferromagnet in 158 of 184, missed measured ordered moments by 0.3 μB on average, and gave an order to 10 of 11 that really have none. Its competing phases and elements may have used any of our builds. Put on one zero, their energies agreed within 0.13 meV per atom in nine of ten, but about one magnetic run in fifty ended in another state."}, "notes": ["The moments are spins alone, and a site's is that within a sphere whose radius is about 0.4 of its atom's shortest bond.", "In our tests on five chlorides and bromides, the gap in r²SCAN with a U was up to 1.5 eV too narrow."], "caution": "Some of these results are doubtful; see the notes after them.", "structure": {"cell": {"a": 6.478, "c": 7.705}, "sites": [["Rb", "1a", 0, 0, 0], ["Ni", "1d", "1/3", "2/3", 0.5], ["Rh", "1f", "2/3", "1/3", 0.5], ["Br", "6l", 0.3642, 0.0068, 0.3152]], "relaxed_in": "r²SCAN+U+rVV10 (U = 2.4 eV on Ni)", "starting_structure": "a calculated one from the Alexandria database"}, "values": {"magnetic_order": "ferromagnetic", "kind_of_order_is_decided_in_this_method": false, "net_moment_μB_per_formula_unit": 2.0, "magnetisation_T": 0.083, "site_moments_μB": {"Ni": 1.64, "Br": 0.04}, "list_of_orders": [{"order": "spins opposed in none of the Ni–Ni pairs at 6.48 Å and all at 7.70 Å", "energy_meV_per_magnetic_atom": -0.1}, {"order": "parallel spins", "energy_meV_per_magnetic_atom": 0}, {"order": "spins opposed in 2/3 of the Ni–Ni pairs at 6.48 Å and none at 7.70 Å", "energy_meV_per_magnetic_atom": 0.2}, {"order": "spins opposed in 2/3 of the Ni–Ni pairs at 6.48 Å and all at 7.70 Å", "energy_meV_per_magnetic_atom": 0.2}]}, "ground_state": {"method": "r²SCAN+U+rVV10", "program": "dft", "energy_above_hull_meV_per_atom": 52}, "notes_on_the_results": {"notes": ["By their coarse meshes of k-points, the list's energies can be several meV off.", "The lowest orders that were compared lie within 1 meV per magnetic atom of each other, so in this method the crystal would order only below about 10 K, if at all, unless other pairs of spins couple more strongly.", "The magnetic order is undecided, since the lowest states are too close to rank with confidence. One of them has opposed spins and no net moment, and the values are for another.", "No state is clearly lower than this one, of those found from five collinear starts. The list's distances and energies, per Ni, are from rougher runs with fewer k-points, on the structure relaxed from parallel spins. With the full k-points, and relaxed only where that promised a gain, the best other state lies 0.1 meV per Ni lower. That is so slight that parallel spins are shown by convention. The list leaves out the state without moments, which lies at +2117."]}}